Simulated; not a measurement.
{"formula": "Tl3CuCd2F9", "space_group": "C2/m", "property": "relaxed structure and formation energy", "method": {"name": "r²SCAN", "program": "our DFT code", "known_error": "On oxides and halides in our tests, it missed measured formation enthalpies by 0.07 eV per atom and volumes by 1% on average. Its competing phases and elements may have used any of our builds. Put on one zero, their energies agreed within 0.13 meV per atom in nine of ten, but about one magnetic run in fifty ended in another state."}, "notes": ["A learned potential took the relaxation's first steps, and DFT finished it. No distortion of lower symmetry was looked for, except any that an order of spins or orbitals brings, so the crystal may be unstable against one.", "The values with spin–orbit coupling rest on a further run, with no atom moved and the spins started along c. All the others leave it out. In our tests on six compounds, our DFT code and VASP differed by 0.01 eV per atom on average in the coupling's effect on the formation energy.", "The hull is built from a list of measured and predicted phases of these elements, in the same method. Most of those were relaxed by a learned potential and then loosely by DFT, which in a few left the potential's cell as it was.", "In our tests the cohesive energies of 22 transition metals missed by 0.4 eV per atom on average, and a compound carries its elements' errors in proportion.", "Without spin–orbit coupling, which lowers free atoms of Tl, Pb, Bi and Po, the cohesive energy is too high.", "A label such as Tl1 counts that element's sites, in the structure's order.", "The formation energy is relative to hcp Tl, fcc Cu, hcp Cd and F₂ molecules.", "Our list of phases has no other structure of this formula, so none was compared.", "r²SCAN can choose the wrong magnetic order, or give one to a crystal that really has none."], "caution": "Some of these results are doubtful; see the notes after them.", "structure": {"cell": {"a": 10.724, "b": 5.995, "c": 7.469, "beta": 92.44}, "sites": [["Tl", "2a", 0, 0, 0], ["Tl", "4i", 0.3256, 0, 0.6679], ["Cu", "2c", 0, 0, 0.5], ["Cd", "4i", 0.3403, 0, 0.1788], ["F", "2b", 0, 0.5, 0], ["F", "4e", 0.25, 0.25, 0], ["F", "4i", 0.1826, 0, 0.3543], ["F", "8j", 0.0662, 0.2271, 0.6599]], "relaxed_in": "r²SCAN", "before_relaxation": {"source": "a calculated one from the Alexandria database", "space_group": "P-3m1", "cell": {"a": 6.177, "c": 7.594}, "sites": [["Tl", "1a", 0, 0, 0], ["Tl", "2d", "1/3", "2/3", 0.3348], ["Cu", "1b", 0, 0, 0.5], ["Cd", "2d", "1/3", "2/3", 0.8207], ["F", "3e", 0.5, 0, 0], ["F", "6i", 0.1582, 0.8418, 0.6543]]}}, "values": {"formation_energy_eV_per_atom": -2.133, "energy_above_hull_meV_per_atom": 11, "cohesive_energy_eV_per_atom": 3.48, "band_gap_eV": 1.09, "gap_is_direct": false, "least_direct_gap_eV": 1.24, "density_g_per_cm3": 7.42, "volume_Å3_per_atom": 15.99, "magnetic_order": "ferromagnetic", "kind_of_order_is_decided_in_this_method": false, "net_moment_μB_per_formula_unit": 1.0, "formation_energy_with_spin_orbit_eV_per_atom": -2.092, "band_gap_with_spin_orbit_eV": 1.08, "dimensions_of_bonding": 3, "is_polar": false, "nearest_neighbours_Å": {"Cu–F": 1.93, "Cd–F": 2.18, "Tl–F": 2.74}, "neighbours": {"Tl1 and Tl2": "12 F at 2.74 to 3.22 Å [TlF₁₂ cuboctahedron]", "Cu": "6 F (4 at 1.93 and 2 at 2.28 Å) [CuF₆ octahedron, uneven bonds]", "Cd": "6 F at 2.18 to 2.24 Å [CdF₆ octahedron, angles 86 to 94°]", "F1 and F2": "2 Cd at 2.20 to 2.22 Å (180° apart) and 4 Tl at 3.00 to 3.07 Å", "F3": "1 Cd at 2.18 Å, 1 Cu at 2.28 Å (Cd–F–Cu 172°) and 4 Tl (1 at 2.74, 2 at 3.00 and 1 at 3.22 Å)", "F4": "1 Cu at 1.93 Å, 1 Cd at 2.24 Å (Cu–F–Cd 173°) and 4 Tl at 2.99 to 3.20 Å"}, "shortest_distances_of_other_pairs_Å": {"Tl–Cu": 3.66, "Tl–Cd": 3.66}, "lowest_mixture_of_other_formulas": [{"formula": "Tl2CuF4", "space_group": "Cmce", "share_of_atoms": 0.467, "formation_energy_eV_per_atom": -1.911, "structure_is_from": "our own calculations"}, {"formula": "TlCdF3", "space_group": "Pbam", "share_of_atoms": 0.333, "formation_energy_eV_per_atom": -2.26, "structure_is_from": "the Materials Project"}, {"formula": "CdF2", "space_group": "Fm-3m", "share_of_atoms": 0.2, "formation_energy_eV_per_atom": -2.495, "structure_is_from": "the Materials Project"}], "energy_above_that_mixture_meV_per_atom": 11}, "notes_on_the_results": {"notes": ["The crystal's relaxation began in space group P-3m1 with 15 atoms in the primitive cell, and didn't keep that symmetry.", "Through its 12 F, Tl1 shares faces with 6 Tl, 2 Cu and 6 Cd, and corners with 12 Tl. Through its 12 F, Tl2 shares faces with 6 Tl, 3 Cu and 5 Cd, and corners with 12 Tl. Through its 6 F, Cu shares faces with 8 Tl, and corners with 6 Cd. Through its 6 F, Cd shares faces with 8 Tl, and corners with 3 Cu and 3 Cd (Cd–F–Cd 180°).", "The magnetic order is undecided, since an order that lay near or below parallel spins in rougher runs has no final run on this structure.", "The band gap is indirect, from the zone-boundary point k = (0, 0, 0.5) to a point near k = (0.01, 0.52, −0.49). Both edges of the gap belong to the minority spin. The least direct gap within one spin lies at a point near k = (0.02, 0.45, −0.5). Here k is in the reciprocal axes of the conventional cell.", "Without a U, the gap in r²SCAN of a compound with moments on an open d shell can be several times too narrow."]}, "run_times": {"relaxation_and_ground_state": ["The learned potential PET-MAD, first guess at the structure, which DFT may not use (15 atoms): 13 s on 4 vCPUs (AMD EPYC).", "Our DFT code, r²SCAN single point, 7 runs (15 atoms): from 19 s (100 k-points, light settings) to 43 s (4×4×4 k-mesh, spin-polarised, light settings) on 4 vCPUs (Intel Xeon), summing to 3.3 min.", "Our DFT code, r²SCAN single point, 6 runs (spin-polarised): from 8 s (30 atoms, 50 k-points, light settings) to 23 s (30 atoms, 72 k-points, light settings) on 16 vCPUs, summing to 94 s.", "Our DFT code, r²SCAN relaxation, 6 runs (spin-polarised): from 29 s (15 atoms, 144 k-points, 6 steps) to 64 s (30 atoms, 45 k-points, 10 steps) on 16 vCPUs (Intel Xeon), summing to 4.7 min.", "Our DFT code, r²SCAN single point with band energies, 3 runs (15 atoms, 160 k-points, spin-polarised): from 18 s (bands at 91 k-points) to 27 s (bands at 44 k-points) on 16 vCPUs (Intel Xeon), summing to 66 s.", "Our DFT code, r²SCAN single point with band energies (15 atoms, 36 k-points, bands at 16 k-points, spin-polarised): 25 s on 4 vCPUs (Intel Xeon).", "Our DFT code, r²SCAN+SOC single point with band energies (15 atoms, 36 k-points, bands at 16 k-points): 30 s on 16 vCPUs (Intel Xeon).", "Together these used 2.4 vCPU-hours."]}}